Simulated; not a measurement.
{"formula": "NbRh", "space_group": "P4/mmm", "property": "phonon spectrum", "method": {"name": "harmonic phonons by finite displacements in r²SCAN", "program": "Our DFT code for the forces and phonopy 4.13 for the interpolation, with our own scripts for the force constants and sums", "known_error": "In our tests of r²SCAN, 11 of 136 crystals with a measured structure had an imaginary mode, and in 7 crystals whose lowest mode was at 20i to 73i cm⁻¹, VASP's lay within 9 cm⁻¹ of it."}, "notes": ["The force constants are from frozen waves at 15 distinct wavevectors, on a superlattice that is at least 13 Å across.", "The electrons are smeared by 0.15 eV, which weakens any anomaly that comes from the Fermi surface.", "The zone's boundary is listed only where a wave doubles the cell.", "In a metal an imaginary mode can depend on the functional: in our test on a compound without moments, one of about 70i cm⁻¹ in r²SCAN was a real 75 in PBEsol.", "The k-points can move a metal's low modes far: in our tests a denser mesh raised one by half in one metal, and made a large imaginary one real in another.", "A negative frequency is an imaginary one.", "Wavevectors q are in the reciprocal axes of the conventional cell."], "caution": "Some of these results are doubtful; see the notes after them.", "structure": {"cell": {"a": 2.849, "c": 3.851}, "sites": [["Nb", "1a", 0, 0, 0], ["Rh", "1d", 0.5, 0.5, 0.5]], "relaxed_in": "r²SCAN", "starting_structure": "a measured one from the Crystallography Open Database"}, "values": {"has_imaginary_modes": true, "most_imaginary_frequency_cm-1": -45, "most_imaginary_at": "q = (1/4, 0, 1/2)", "highest_frequency_cm-1": 254, "optical_frequencies_at_gamma_cm-1": [153, 153, 218], "frequencies_at_zone_boundary_cm-1": {"R": [90, 90, 125, 140, 212, 238], "X": [95, 128, 145, 155, 195, 254], "Z": [106, 106, 138, 138, 164, 218], "M": [111, 137, 202, 202, 242, 242], "A": [117, 158, 206, 206, 249, 249]}, "dispersion_cm-1": {"(ζ, 0, 0)": {"ζ = 0": [0, 0, 0, 153, 153, 218], "ζ = 1/8*": [24, 45, 59, 149, 152, 211], "ζ = 1/4": [52, 86, 128, 148, 167, 194], "ζ = 3/8*": [80, 122, 137, 174, 188, 215], "ζ = 1/2": [95, 128, 145, 155, 195, 254]}, "(ζ, ζ, 0)": {"ζ = 0": [0, 0, 0, 153, 153, 218], "ζ = 1/12*": [-9, 41, 63, 150, 150, 212], "ζ = 1/8*": [9, 59, 93, 149, 151, 204], "ζ = 1/4": [97, 103, 151, 167, 178, 181], "ζ = 3/8*": [122, 138, 178, 186, 218, 220], "ζ = 1/2": [111, 137, 202, 202, 242, 242]}, "(0, 0, ζ)": {"ζ = 0": [0, 0, 0, 153, 153, 218], "ζ = 1/8*": [55, 55, 68, 159, 159, 216], "ζ = 1/4*": [87, 87, 121, 165, 165, 214], "ζ = 3/8*": [100, 100, 153, 153, 153, 216], "ζ = 1/2": [106, 106, 138, 138, 164, 218]}}, "density_of_states": {"bin_width_cm-1": 20, "percent_of_modes": [0, 1, 2, 4, 7, 11, 16, 15, 8, 14, 13, 6, 2], "percent_imaginary": 1.0}, "mean_frequency_cm-1": null, "zero_point_energy_meV_per_atom": null, "vibrational_entropy_J_per_K_mol_atoms": null, "isochoric_heat_capacity_J_per_K_mol_atoms": null}, "ground_state": {"method": "r²SCAN", "program": "our DFT code", "energy_above_hull_meV_per_atom": 0, "magnetic_order": "none"}, "notes_on_the_results": {"notes": ["There are imaginary modes at 1 of the 15 wavevectors that were calculated. The lowest calculated mode is 45i cm⁻¹ at q = (1/4, 0, 1/2). It has 67% of its kinetic energy on Nb and 33% on Rh. Nb moves furthest. So the crystal, as calculated, would distort at 0 K, unless zero-point motion prevents it. Heat can make such a structure stable, which harmonic phonons can't show. The interpolation between the waves goes down to 66i cm⁻¹, which may be its own error.", "The sums over the modes don't count as values, since they need every mode to be real. With every imaginary mode, which is 1.0% of all, taken as a real one of the same size, the sums over the zone give a mean frequency of 152 cm⁻¹, a zero-point energy of 28.3 meV per atom, and at 298 K an entropy of 35.1 and a heat capacity of 23.8 J/(K·mol of atoms).", "The dispersion's lines are in the reciprocal axes of the conventional cell, and run from Γ up to the wave that doubles the primitive cell. A point with * is interpolated, which is least sure for the lowest branches, and can make a real mode imaginary. Here the interpolation may well make the lowest modes too soft."]}, "run_times": {"this_property": ["Our DFT code, r²SCAN single point (2 atoms, 6,912 k-points): 8 s on 4 vCPUs (AMD EPYC).", "Our DFT code, r²SCAN single point, 31 runs: from 11 s (4 atoms, 3,456 k-points) to 4.4 min (16 atoms, 864 k-points) on 16 vCPUs, summing to 47 min.", "phonopy, phonon spectrum and thermal properties from given force constants, 2 runs (2 atoms): 2 s each on 4 vCPUs (Intel Xeon).", "phonopy, phonon density of states from given force constants (2 atoms): 1 s on 4 vCPUs (Intel Xeon).", "phonopy, phonon dispersion from given force constants (2 atoms): 2 s on 4 vCPUs (Intel Xeon).", "Together these used 13 vCPU-hours."]}}